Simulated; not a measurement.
{"formula": "Sc3Mg3In2", "space_group": "Pmmm", "property": "electric field gradients and quadrupole couplings", "method": {"name": "r²SCAN", "program": "dft", "known_error": "In our tests on 74 crystals, none a known magnet or with a U, 83 quadrupole couplings lay typically 10% from the measured ones, but small ones can be far off, and in four salts with nearly degenerate d orbitals Fe's Mössbauer splittings were mostly 1.6 to 3 times too large."}, "notes": ["The gradients are for atoms at rest. Vzz is the tensor's principal value of largest size. A coupling is the size of eQVzz/h, for the isotope's tabulated quadrupole moment Q (Stone, IAEA, INDC(NDS)-0833, 2021). A site's number counts its element's sites in the structure's order.", "Spin–orbit coupling is left out, which can move the gradients at and beside In. In our tests it moved some heavy elements' by next to nothing, and Bi's in Bi₂Se₃ by over half.", "The gradients are those of the magnetic state, whose order, uneven filling of the orbitals or slight distortion can give a site a gradient or an asymmetry that the structure's symmetry forbids. Where it makes a site's atoms differ, the largest is given. An NQR line leaves out the hyperfine field of that order, which would split it."], "caution": "Some of these results are doubtful; see the notes after them.", "structure": {"cell": {"a": 4.566, "b": 4.656, "c": 8.382}, "sites": [["Sc", "1a", 0, 0, 0], ["Sc", "1c", 0, 0, 0.5], ["Sc", "1f", 0.5, 0.5, 0], ["Mg", "1h", 0.5, 0.5, 0.5], ["Mg", "2r", 0, 0.5, 0.2544], ["In", "2s", 0.5, 0, 0.2507]], "relaxed_in": "r²SCAN", "starting_structure": "a calculated one from the Alexandria database"}, "values": {"sites": {"Sc1": {"Vzz_1e21_V_per_m2": 1.03, "asymmetry": 0.83, "isotope": "45Sc", "quadrupole_coupling_size_MHz": 5.49, "highest_NQR_line_MHz": 1.09}, "Sc2": {"Vzz_1e21_V_per_m2": 0.92, "asymmetry": 0.47, "isotope": "45Sc", "quadrupole_coupling_size_MHz": 4.92, "highest_NQR_line_MHz": 1.03}, "Sc3": {"Vzz_1e21_V_per_m2": 2.51, "asymmetry": 0.1, "isotope": "45Sc", "quadrupole_coupling_size_MHz": 13.4, "highest_NQR_line_MHz": 2.86}, "Mg1": {"Vzz_1e21_V_per_m2": 1.03, "asymmetry": 0.44, "isotope": "25Mg", "quadrupole_coupling_size_MHz": 4.97, "highest_NQR_line_MHz": 1.44}, "Mg2": {"Vzz_1e21_V_per_m2": -0.67, "asymmetry": 0.84, "isotope": "25Mg", "quadrupole_coupling_size_MHz": 3.22, "highest_NQR_line_MHz": 0.875}, "In": {"Vzz_1e21_V_per_m2": 5.6, "asymmetry": 0.17, "Vzz_axis": "along b", "isotope": "115In", "quadrupole_coupling_size_MHz": 104, "highest_NQR_line_MHz": 17.4}}}, "ground_state": {"method": "r²SCAN", "program": "dft", "energy_above_hull_meV_per_atom": 26, "magnetic_order": "ferromagnetic", "kind_of_order_is_decided_in_this_method": false}, "notes_on_the_results": {"notes": ["By Löwdin's projections, In's p orbital along the axis of Vzz holds 1.11 electrons, and the two across it 1.08 each on average. These counts move charge from anions to cations, so they compare only between sites with like neighbours, and to about 0.03 electron. In our tests an imbalance of under 0.2 electron followed the gradient poorly.", "At Sc1, Sc2, Sc3, Mg1 and Mg2, a coarser mesh of k-points may change the gradient by up to a quarter, or by 0.04 × 10²¹ V/m² where it is small.", "Where the asymmetry is near 1, Vzz's sign and axis say little.", "The remaining notes are on the crystal's structure and ground state.", "The magnetic order is undecided, since the lowest states are too close to rank with confidence. DFT often gives a metal weak moments that the real one lacks, so this one's may not be real."]}, "run_times": {"this_property": ["r²SCAN single point with electric field gradients, 2 runs (8 atoms, spin-polarised): 38 s (1,056 k-points) and 75 s (2,184 k-points) on 16 vCPUs (AMD EPYC).", "r²SCAN single point (8 atoms, 512 k-points, spin-polarised): 36 s on 16 vCPUs (AMD EPYC).", "Together these used 40 vCPU-minutes."]}}